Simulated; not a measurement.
{"formula": "CuGaAl4", "space_group": "I4_1/amd", "property": "Bader charges", "method": {"name": "r²SCAN, with Bader's analysis of the density", "program": "our DFT code", "known_error": "In our tests on over 100 crystals, our DFT code's and VASP's mean charges of an element differed by 0.01 e in the median, and by about 0.3 e at most, in perchlorates, where our DFT code's match a calculation with all the electrons."}, "notes": ["A Bader charge is not an oxidation state: in a salt it's usually smaller, and in an alloy it also counts how the atoms share the space.", "Our own script averages the atoms' charges, and gives any maximum of the density on a bond between two like atoms of a non-metal or metalloid to those atoms.", "Electrons between the atoms, as in an electride, count as an atom's unless the density has a maximum there."], "structure": {"origin_choice": 2, "cell": {"a": 5.921, "c": 11.663}, "sites": [["Cu", "4a", 0, 0.75, 0.125], ["Ga", "4b", 0, 0.25, 0.375], ["Al", "16f", 0.2328, 0, 0]], "relaxed_in": "r²SCAN", "starting_structure": "a calculated one from the Alexandria database"}, "values": {"mean_charges_e": {"Cu": -3.08, "Ga": -2.53, "Al": 1.4}, "mean_basin_volumes_Å3": {"Cu": 28.9, "Ga": 30.6, "Al": 10.7}}, "ground_state": {"method": "r²SCAN", "program": "our DFT code", "energy_above_hull_meV_per_atom": 19, "magnetic_order": "none"}, "notes_on_the_results": {"notes": ["The remaining notes are on the crystal's structure and ground state.", "The crystal's relaxation began in space group Imma with 12 atoms in the primitive cell, and ended within 0.03 Å of the higher symmetry of space group I4_1/amd."]}, "run_times": {"this_property": ["Our DFT code, r²SCAN single point with Bader charges (12 atoms, 432 k-points): 28 s on 4 vCPUs (AMD EPYC)."]}}